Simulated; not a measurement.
{"formula": "K2Si4O9", "space_group": "P-1", "property": "relaxed structure and formation energy", "method": {"name": "r²SCAN", "program": "dft", "known_error": "On oxides and halides in our tests, it missed measured formation enthalpies by 0.07 eV per atom and volumes by 1% on average. Its competing phases and elements may have used any of our builds. Put on one zero, their energies agreed within 0.13 meV per atom in nine of ten, but about one magnetic run in fifty ended in another state."}, "notes": ["A learned potential took the relaxation's first steps, and DFT finished it. No distortion of lower symmetry was looked for, except any that an order of spins or orbitals brings, so the crystal may be unstable against one.", "The hull is built from a list of measured and predicted phases of these elements, in the same method. Most of those were relaxed by a learned potential and then loosely by DFT, which in a few left the potential's cell as it was.", "A label such as K1 counts that element's sites, in the structure's order.", "The formation energy is relative to bcc K, diamond Si and O₂ molecules.", "The gap in r²SCAN is typically 20 to 30% too narrow, by our tests."], "structure": {"cell": {"a": 4.936, "b": 8.368, "c": 12.13, "alpha": 70.93, "beta": 89.74, "gamma": 89.05}, "sites": [["K", "2i", 0.2364, 0.4348, 0.1385], ["K", "2i", 0.2576, 0.9127, 0.6524], ["Si", "2i", 0.2048, 0.9418, 0.1459], ["Si", "2i", 0.2098, 0.6991, 0.3993], ["Si", "2i", 0.2842, 0.3174, 0.4462], ["Si", "2i", 0.2945, 0.8302, 0.9373], ["O", "2i", 0.0996, 0.2713, 0.5662], ["O", "2i", 0.1076, 0.9942, 0.86], ["O", "2i", 0.2317, 0.2052, 0.368], ["O", "2i", 0.2425, 0.8074, 0.0761], ["O", "2i", 0.2424, 0.5206, 0.3757], ["O", "2i", 0.2485, 0.6649, 0.9073], ["O", "2i", 0.2858, 0.8495, 0.2812], ["O", "2i", 0.3924, 0.1046, 0.0923], ["O", "2i", 0.4022, 0.7096, 0.5039]], "relaxed_in": "r²SCAN", "before_relaxation": {"source": "a calculated one from the Materials Project", "space_group": "P-1", "cell": {"a": 4.939, "b": 8.346, "c": 12.124, "alpha": 71.14, "beta": 89.68, "gamma": 89.08}, "sites": [["K", "2i", 0.2366, 0.4358, 0.1388], ["K", "2i", 0.2574, 0.9131, 0.6524], ["Si", "2i", 0.2051, 0.9423, 0.146], ["Si", "2i", 0.2107, 0.6996, 0.3993], ["Si", "2i", 0.2839, 0.3163, 0.446], ["Si", "2i", 0.2937, 0.8291, 0.9369], ["O", "2i", 0.0981, 0.2704, 0.5656], ["O", "2i", 0.1065, 0.9925, 0.8593], ["O", "2i", 0.2319, 0.2045, 0.3669], ["O", "2i", 0.2405, 0.8081, 0.0754], ["O", "2i", 0.2433, 0.52, 0.3764], ["O", "2i", 0.2489, 0.6626, 0.9073], ["O", "2i", 0.2858, 0.849, 0.2809], ["O", "2i", 0.394, 0.1046, 0.0927], ["O", "2i", 0.4038, 0.7116, 0.5033]]}}, "values": {"formation_energy_eV_per_atom": -2.861, "energy_above_hull_meV_per_atom": 0, "cohesive_energy_eV_per_atom": 5.92, "band_gap_eV": 5.2, "gap_is_direct": false, "least_direct_gap_eV": 5.28, "density_g_per_cm3": 2.35, "volume_Å3_per_atom": 15.78, "magnetic_order": "none", "dimensions_of_bonding": 3, "is_polar": false, "nearest_neighbours_Å": {"Si–O": 1.56, "K–O": 2.67}, "neighbours": {"K1": "7 O at 2.67 to 3.18 Å", "K2": "11 O at 2.67 to 3.56 Å and 3 Si (1 at 3.30, 1 at 3.40 and 1 at 3.50 Å) [1 more O at 3.91 Å]", "Si1, Si2, Si3 and Si4": "4 O at 1.56 to 1.65 Å [SiO₄ tetrahedron, angles 103 to 115°]", "O1, O2, O4, O5, O8 and O9": "2 Si at 1.61 to 1.65 Å (133 to 145° apart) and 1 K at 2.91 to 3.18 Å", "O3": "1 Si at 1.56 Å and 4 K (3 at 2.67 to 2.82 and 1 at 3.52 Å)", "O6": "1 Si at 1.56 Å and 4 K at 2.67 to 3.11 Å", "O7": "2 Si at 1.62 Å (145° apart) and 1 K at 3.30 Å"}, "shortest_distances_of_other_pairs_Å": {"Si–Si": 3.0, "K–K": 3.94}, "lowest_mixture_of_other_formulas": [{"formula": "K2Si7O15", "space_group": "Cc", "share_of_atoms": 0.64, "formation_energy_eV_per_atom": -2.923, "structure_is_by_analogy": true}, {"formula": "K2Si2O5", "space_group": "P2_1/c", "share_of_atoms": 0.36, "formation_energy_eV_per_atom": -2.738, "structure_is_by_analogy": true}], "energy_above_that_mixture_meV_per_atom": -4}, "measured": ["Measured on K2Si4O9 (amorphous): density 2.387 g/cm³.", "Measured on K2Si4O9 (phase not stated): density 2.335 g/cm³.", "Measured: formation enthalpy -4315.8 kJ/mol (triclinic, 298 K).", "Measured: formation enthalpy -4315.8 kJ/mol, or -2.982 eV/atom (triclinic, 298 K).", "Measured on K2Si4O9 (P63/m): volume 12.00 Å³/atom (diffraction)."], "notes_on_the_results": {"notes": ["Through their 4 O, Si1 and Si2 each share corners with 4 Si (Si–O–Si 133 to 145°). Through their 4 O, Si3 and Si4 each share corners with 3 Si (Si–O–Si 133 to 145°). That count leaves out K.", "The K₂Si₂O₅ in the mixture lies 4 meV per atom below a measured form, which is in space group Cc (COD 2003026).", "Another structure of this formula, a measured one (COD 9000877) in space group P6_3/m, lies 2 meV per atom below the crystal, which counts as a tie, and its volume is about 24% smaller.", "The relaxed crystal is itself among the listed phases, one from the Materials Project, and the Materials Project or the COD lists a sample in its space group.", "No moments survive from a start with parallel spins.", "The band gap is indirect, from the zone-boundary point k = (0, 0.5, 0.5) to Γ. The least direct gap lies at Γ. Here k is in the reciprocal axes of the conventional cell."]}, "run_times": {"relaxation_and_ground_state": ["The learned potential PET-MAD, first guess at the structure, which DFT may not use (30 atoms): 12 s on 4 vCPUs (AMD EPYC).", "r²SCAN single point, 2 runs (30 atoms): 25 s (24 k-points, spin-polarised) and 51 s (96 k-points) on 4 vCPUs.", "r²SCAN relaxation (30 atoms, 24 k-points, 6 steps): 4 s on one H100 GPU.", "r²SCAN single point with band energies (30 atoms, 24 k-points, bands at 107 k-points): 18 s on 16 vCPUs (AMD EPYC).", "r²SCAN single point with band energies (30 atoms, 24 k-points, bands at 29 k-points): 24 s on 4 vCPUs (AMD EPYC 9R45).", "Together these used 12 vCPU-minutes and 4 s of an H100."]}}